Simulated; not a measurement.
{"formula": "SrGaAl", "space_group": "P-6m2", "property": "orbital make-up of the electronic states", "method": {"name": "r²SCAN, with Löwdin's projections of the states", "program": "our DFT code", "known_error": "In our tests on 61 crystals, our DFT code and VASP agreed within 0.05 eV on a centre and 1 point on a share nine times in ten, but another choice of orbitals often changes a share by 10 to 60% of itself, and typically moves a centre by 0.1 eV, or by 0.3 for an early metal's d and 0.7 for a metal's p."}, "notes": ["Our DFT code projects the states on free atoms' orbitals, made orthogonal by Löwdin's method, and our own script averages over energy, so counts and shares are approximate.", "A shell's centre is the mean energy of the middle 80% of its filled states, over all its element's atoms, and its marks are the means around their 10% and 90% points. Its count includes its share of the bonds, so a formally empty shell has one too.", "Energies are from the Fermi level, and states are counted down to −17 eV. A shell may have gaps between its marks, so its centre is a mean and needn't be a level. Weight in a distant band can pull a mark far out, and the centre too.", "Densities of states are of both spins, and are converged to about 5%, except beside narrow peaks and in dips. Those at the Fermi level are averaged over about 0.1 eV, so beside a steep edge they take in its tail.", "The rest of the states lies in shells that aren't named, such as most elements' outer s, or in no orbital, as between the atoms. Most metals' empty p shells aren't projected on, so their neighbours' counts and shares take in part of that weight.", "The empty d shell of Sr is projected on for the shares, and not for the counts.", "The d shell of Sr is wide enough to take in part of the neighbours' states, so its weight at the Fermi level can be too high."], "values": {"filled_shells": {"Ga 4s": {"electrons_per_atom": 1.2, "centre_eV": -6.43, "lower_mark_eV": -7.9, "upper_mark_eV": -2.9}, "Ga 4p": {"electrons_per_atom": 2.8, "centre_eV": -1.86, "lower_mark_eV": -5.0, "upper_mark_eV": -0.4}, "Al 3p": {"electrons_per_atom": 2.5, "centre_eV": -2.08, "lower_mark_eV": -6.6, "upper_mark_eV": -0.4}}, "states_at_the_fermi_level_per_eV_per_atom": 0.43, "mean_states_per_eV_per_atom_in_ranges_from_the_fermi_level": {"−1.5 to 0 eV": 0.65, "−0.3 to 0 eV": 0.51, "0 to 0.3 eV": 0.38, "0 to 1.5 eV": 0.35}, "shares_at_the_fermi_level_percent": {"Ga 4p": 35, "Sr 4d": 32, "Al 3p": 30, "the rest": 3}, "states_at_the_fermi_level_per_eV_per_atom_of_its_element": {"Sr 4d": 0.41, "Ga 4s": 0.006, "Ga 4p": 0.44, "Al 3p": 0.38}}, "structure": {"cell": {"a": 4.379, "c": 4.838}, "sites": [["Sr", "1a", 0, 0, 0], ["Ga", "1d", "1/3", "2/3", 0.5], ["Al", "1f", "2/3", "1/3", 0.5]], "relaxed_in": "r²SCAN", "starting_structure": "a calculated one from the Materials Project"}, "ground_state": {"method": "r²SCAN", "program": "our DFT code", "energy_above_hull_meV_per_atom": 0, "magnetic_order": "none"}, "notes_on_the_results": {"notes": ["Within 1.5 eV of the Fermi level the density of states, per eV and atom and averaged over about 0.1 eV, is highest (0.82) at −0.80 eV. It stays above half of that from −2.12 to +0.08 eV, which reaches beyond those 1.5 eV. Within 1.5 eV of the Fermi level it is lowest (0.28) at +0.45 eV."]}, "run_times": {"this_property": ["Our DFT code, r²SCAN single point with density of states, 2 runs (3 atoms, 648 k-points, 4,046-point k-mesh for the density of states): 22 s each on 4 vCPUs (AMD EPYC).", "Of these, the runs added for the analysis of the shells (methods run: r²SCAN) used 88 vCPU-seconds.", "Of these, the runs added for the analysis of the Fermi level (methods run: r²SCAN) used 88 vCPU-seconds.", "A calculation may also rest on runs that weren't added for it."]}}